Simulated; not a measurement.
{"formula": "PuAl3", "space_group": "R-3m", "property": "relaxed structure and formation energy", "method": {"name": "r²SCAN", "program": "dft", "known_error": "On compounds of Pa to Cm in our tests, with or without rVV10, it missed over 50 measured formation enthalpies by 0.07 to 0.08 eV per atom and 147 volumes by 2.2% on average. Its competing phases and elements may have used any of our builds."}, "notes": ["A learned potential took the relaxation's first steps, and DFT finished it. No distortion of lower symmetry was looked for, except any that an order of spins or orbitals brings, so the crystal may be unstable against one.", "In our tests the cohesive energies of Th to Cm missed by up to 1 eV per atom.", "The density takes Pu's mass number as 244.", "The states at the Fermi level are averaged over about 0.1 eV.", "A label such as Pu1 counts that element's sites, in the structure's order.", "The formation energy is relative to distorted δ-Pu (not its usual form, antiferromagnetic in r²SCAN, unlike the real metal) and fcc Al.", "A partly filled 5f shell has several states in r²SCAN, and a calculation can end in one that is up to 0.1 eV per atom above the lowest, with another gap and another ranking of the magnetic orders. In our tests, r²SCAN's volumes for metals with moments on plutonium ran from 6% too small to 10% too large.", "The moments on plutonium are the spins alone, without the orbital moment, which opposes the spin and is usually as large or larger. The real moments on plutonium, and their order, may be quite different, and in many such metals they vanish. With five 5f electrons plutonium's real moment is about 1 μB at most, and with six it is zero, so a larger spin here doesn't mean a larger real moment.", "Plutonium has no stable isotope, so this crystal is radioactive.", "DFT can miss strong correlation in the 5f bands of plutonium, so the real states at the Fermi level may be quite different.", "r²SCAN can give a metal moments that are too large, or that the real one lacks, and can choose the wrong order."], "caution": "Some of these results are doubtful; see the notes after them.", "values": {"formation_energy_eV_per_atom": -0.382, "energy_above_hull_meV_per_atom": 4, "cohesive_energy_eV_per_atom": 3.89, "band_gap_eV": 0.0, "states_at_fermi_level_per_eV_per_atom": 0.77, "unenhanced_sommerfeld_coefficient_mJ_per_K2_per_mol_of_atoms": 1.81, "density_g_per_cm3": 7.01, "volume_Å3_per_atom": 19.24, "magnetic_order": "antiferromagnetic", "kind_of_order_is_decided_in_this_method": true, "net_moment_μB_per_formula_unit": 0.0, "formation_energy_with_spin_orbit_eV_per_atom": -0.394, "band_gap_with_spin_orbit_eV": 0.0, "states_at_fermi_level_with_spin_orbit_per_eV_per_atom": 0.86, "dimensions_of_bonding": 3, "is_polar": false, "nearest_neighbours_Å": {"Al–Al": 2.8, "Pu–Al": 3.01}, "neighbours": {"Pu1": "12 Al (6 at 3.04 and 6 at 3.06 Å) [cuboctahedron]", "Pu2": "12 Al (6 at 3.01 and 6 at 3.07 Å) [anticuboctahedron]", "Al1": "8 Al (4 at 2.91 and 4 at 3.06 Å) and 4 Pu (2 at 3.01 and 2 at 3.06 Å) [cuboctahedron]", "Al2": "6 Al (2 at 2.80, 2 at 2.88 and 2 at 2.91 Å) and 4 Pu (1 at 3.01, 1 at 3.04 and 2 at 3.07 Å)"}, "lowest_mixture_of_other_formulas": [{"formula": "Pu3Al11", "space_group": "Immm", "share_of_atoms": 0.7, "formation_energy_eV_per_atom": -0.346, "structure_is_by_analogy": true}, {"formula": "PuAl2", "space_group": "Fd-3m", "share_of_atoms": 0.3, "formation_energy_eV_per_atom": -0.478, "structure_is_from": "the Materials Project"}], "energy_above_that_mixture_meV_per_atom": 4}, "measured": ["Measured on PuAl3 (hexagonal, P63/mmc): density 6.894 g/cm³ (form stable below 1188 K, X-ray density).", "Measured: formation enthalpy -180.7 kJ/mol (9-layer polytype, solution calorimetry)."], "structure": {"cell": {"a": 6.128, "c": 21.294}, "sites": [["Pu", "3a", 0, 0, 0], ["Pu", "6c", 0, 0, 0.2192], ["Al", "9e", 0.5, 0, 0], ["Al", "18h", 0.1522, 0.8478, 0.556]], "relaxed_in": "r²SCAN", "before_relaxation": {"source": "a calculated one from the Materials Project", "space_group": "R-3m", "cell": {"a": 6.148, "c": 21.185}, "sites": [["Pu", "3a", 0, 0, 0], ["Pu", "6c", 0, 0, 0.2187], ["Al", "9e", 0.5, 0, 0], ["Al", "18h", 0.1511, 0.8489, 0.5561]]}}, "notes_on_the_results": {"notes": ["The values with spin–orbit coupling rest on a further run, with no atom moved and the spins started along c. All the others leave it out. With Pa to Cm we haven't tested the coupling's effect on the formation energy, which can differ much between functionals. The coupling's change in the states at the Fermi level is only rough, above all near a band's edge, since its tetrahedra aren't corrected for the bands' curvature.", "The hull is built from a list of measured and predicted phases of these elements, in the same method. Most of those were relaxed by a learned potential and then loosely by DFT, which in a few left the potential's cell as it was. Where a further search of such a phase's structure and magnetic order ended lower and lowers the hull, that result counts.", "Another structure of this formula, one from the Materials Project in space group P6_3/mmc, lies 1 meV per atom above the crystal, which counts as a tie, and has nearly the same volume.", "The relaxed crystal is itself among the listed phases, one from the Materials Project, and the Materials Project or the COD lists a sample in its space group.", "In its magnetic order, a distortion strains the crystal by up to 0.9% and shifts atoms by up to 0.04 Å, which is averaged out in the structure that is given."]}, "run_times": {"relaxation_and_ground_state": ["r²SCAN single point, 4 runs (12 atoms, spin-polarised): from 53 s (50 k-points) to 1.8 min (200 k-points, light settings) on 4 vCPUs, summing to 4.8 min.", "r²SCAN single point, 10 runs (spin-polarised): from 19 s (24 atoms, 100 k-points, light settings) to 3.4 min (24 atoms, 200 k-points) on 16 vCPUs (AMD EPYC), summing to 13 min.", "r²SCAN relaxation, 2 runs (spin-polarised, 7 steps): 71 s (12 atoms, 196 k-points) and 7.0 min (24 atoms, 90 k-points) on 16 vCPUs (AMD EPYC).", "r²SCAN single point with band energies (24 atoms, 200 k-points, bands at 168 k-points, spin-polarised): 4.3 min on 16 vCPUs (AMD EPYC).", "r²SCAN single point with density of states (24 atoms, 50 k-points, 400-point k-mesh for the density of states, spin-polarised): 2.0 min on 16 vCPUs (AMD EPYC).", "r²SCAN+SOC single point with density of states (24 atoms, 50 k-points, 400-point k-mesh for the density of states): 16 min on 16 vCPUs (AMD EPYC).", "Together these used 12 vCPU-hours."]}}